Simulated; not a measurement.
{"formula": "Zr2VCo2", "space_group": "Immm", "property": "optical response and colour of a metal", "method": {"name": "r²SCAN", "program": "dft", "known_error": "In our tests on 21 metals, its reflectance near 633 nm missed the measured one by 4 percentage points in the median, but by 19 to 28 in copper, TiN and AuAl₂, and in an earlier test by 38 in VN."}, "notes": ["The spectrum is that of independent particles, without local fields or spin–orbit coupling. The free electrons' damping isn't calculated, but taken as 0.1 eV. The transitions between bands are smeared by 0.1 eV, and their lifetimes, which would smooth peaks and dips, are left out.", "A reflectance is a flat surface's at normal incidence, and the colour is that of its mirror reflection in daylight. They and ε are means over polarisations. The film is free-standing and has that mean ε, and the sunlight is AM1.5G. The sphere is far smaller than the wavelength, and a value for a range is a mean over photon energy.", "The lowest plasmon is taken as the first energy at which ε₁ rises through zero with an ε₂ under 2, or under 5 if that zero is sharp. The strongest peak of energy loss can lie far higher. Over 8 eV ε₁ often grazes zero, so the plasmon can be many eV wide, and another zero could have counted. Its energy hasn't been tested against measurement.", "The remaining notes are on the crystal's structure and ground state.", "r²SCAN puts the magnetic metals Cr, Fe and Co too low in energy beside many of their compounds, so one that has been made can seem unstable, most of all where that element is among its competing phases."], "structure": {"cell": {"a": 3.669, "b": 5.23, "c": 8.211}, "sites": [["Zr", "4i", 0, 0, 0.2992], ["V", "2b", 0, 0.5, 0.5], ["Co", "4g", 0, 0.2592, 0]], "relaxed_in": "r²SCAN", "starting_structure": "a calculated one from the Alexandria database"}, "values": {"unscreened_plasma_energy_of_free_electrons_eV": 3.64, "least_unscreened_plasma_energy_over_polarisations_eV": 3.31, "polarisation_of_plasmon_and_onset": "along a", "lowest_plasmon_eV": 16.71, "interband_onset_eV": null, "reflectance_percent": {"450 nm": 56, "550 nm": 62, "633 nm": 64, "650 nm": 64}, "permittivity_at_633_nm": {"ε1": -5.2, "ε2": 35}, "interband_ε2": {"0.5 eV": 77, "0.75 eV": 68, "1 eV": 53, "1.25 eV": 38, "1.5 eV": 33, "2 eV": 33, "3 eV": 19, "5 eV": 8.5}, "plasmonic_quality_−ε1/ε2_at_633_nm": 0.15, "colour_CIELAB": {"L*": 83, "a*": 1, "b*": 5, "C*": 5}, "sunlight_absorbed_by_an_opaque_piece_percent": 36, "daylight_through_a_10_nm_film_percent": 16, "width_of_hyperbolic_range_eV": 0.0, "absorption_of_a_small_sphere_in_water_um2_per_um3": {"400 to 700 nm": 12, "700 to 1350 nm": 3.8}, "mean_interband_ε2_from_800_to_2500_nm": 52}, "ground_state": {"method": "r²SCAN", "program": "dft", "energy_above_hull_meV_per_atom": 68, "magnetic_order": "none"}, "notes_on_the_results": {"notes": ["The free electrons' plasma energy is 3.64 eV (3.9 along a, 3.7 along b and 3.3 along c). The plasmon is given for light polarised along a, where the crystal conducts best. That polarisation's ε₁ first rises through zero at 0.57 eV, but with an ε₂ of 78 that is too damped to count as a plasmon. The lowest zero that is sharp, or has little loss, is the plasmon at 16.71 eV.", "For light polarised along a, the ε₂ of the transitions between bands is already over 1 at 0.3 eV, the lowest energy that is looked at, so no onset is given. A clear window, in which it stays under 1 just above the plasmon, is looked for only where the plasmon lies under 5 eV.", "At 633 nm, depending on the polarisation, it reflects 66% along a, 66% along b and 61% along c, a contrast of 5 points.", "The absorption of a small sphere of it in water has no strong, clear peak between 0.5 and 5 eV, but rises to 62 μm² per μm³ by 5 eV. The sphere's plasmon needs ε₁ near −3.5 and a small ε₂.", "From 1.42 eV to 1.86 eV, ε₁ is negative for one polarisation and positive for another, and that is the widest of several such stretches. But to count as hyperbolic it has to be larger in size than ε₂ in both, and no such range is 0.05 eV wide. Within that stretch it comes nearest at 1.76 eV, where ε is 4.3 + 42i along a, 2.8 + 36i along b and −2.4 + 29i along c."]}, "run_times": {"this_property": ["r²SCAN single point with independent-particle optics (5 atoms, 864 k-points, 216-point k-mesh for the optics, 87 bands, k·p interpolation between the k-points): 37 s on 4 vCPUs (AMD EPYC)."]}}